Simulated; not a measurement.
{"formula": "Ba2YPuO6", "space_group": "C2/m", "property": "refractive index and optical absorption", "method": {"name": "r²SCAN by independent particles, moved to HSE06's gap, without excitons, local fields, phonons or spin–orbit coupling", "program": "dft", "known_error": "We have no test on magnets, and in our tests on 54 other crystals with direct gaps over 1.2 eV, it missed the refractive index measured below the gap by 3% on average."}, "notes": ["Spin–orbit coupling, which is left out, splits a partly filled f shell, and may change the gap and this spectrum markedly.", "The onsets share the error of HSE06's gap. We have no test on such magnets, and in our tests on four magnetic dioxides of actinides HSE06 missed the measured gap by 0.3 eV on average.", "The remaining notes are on the crystal's structure and ground state.", "A partly filled 5f shell has several states in r²SCAN, and a calculation can end in one that is up to 0.1 eV per atom above the lowest, with another gap and another ranking of the magnetic orders. An order of the 5f electrons can distort a crystal far more here than it really does: in our tests it strained a cubic one by 3.5%.", "r²SCAN puts the filled 5f levels of plutonium too high and the empty ones too low, so the real gap may be much wider than r²SCAN's, as it was by 1.5 to 2 eV in our tests of three dioxides.", "r²SCAN can choose the wrong magnetic order, or give one to a crystal that really has none."], "caution": "Some of these results are doubtful; see the notes after them.", "values": {"refractive_index_at_long_wavelengths": 2.01, "electronic_permittivity": 4.02, "refractive_index_at_589_nm": 2.05, "refractive_index_at_589_nm_by_polarisation": {"along b": 2.04, "nearly perpendicular to the bc plane": 2.05, "at 9° from c": 2.06}, "birefringence_at_long_wavelengths": 0.016, "birefringence_at_589_nm": 0.016, "abbe_number": 33, "onset_of_direct_absorption_at_1_per_μm_eV": 3.98, "onset_above_band_gap_eV": 0.87, "onset_of_direct_absorption_at_10_per_μm_eV": 5.03, "direct_absorption_at_589_nm_per_μm": 0, "efficiency_of_an_ideal_solar_cell_0.5_μm_thick_by_direct_absorption_percent": 0.4}, "structure": {"cell": {"a": 10.597, "b": 6.119, "c": 6.168, "beta": 125.54}, "sites": [["Ba", "4i", 0.25, 0, 0.7442], ["Y", "2a", 0, 0, 0], ["Pu", "2d", 0, 0.5, 0.5], ["O", "4i", 0.2572, 0, 0.1891], ["O", "8j", 0.0372, 0.2557, 0.294]], "relaxed_in": "r²SCAN", "starting_structure": "a calculated one from the Alexandria database"}, "ground_state": {"method": "r²SCAN", "program": "dft", "energy_above_hull_meV_per_atom": 0, "magnetic_order": "antiferromagnetic"}, "notes_on_the_results": {"notes": ["Every transition is moved up by 1.78 eV, which makes the least direct gap 3.11 eV, as in HSE06. That is also its band gap.", "The transition across r²SCAN's least direct gap is forbidden or nearly so: its Kane energy 2|p|²/m is under 0.01 eV. No transition at that point up to 3.0 eV higher has a mean Kane energy of 1 eV.", "Direct absorption that is under 1 per μm, but can still matter in a thick piece, begins at the least direct gap of 3.11 eV.", "Some polarisation reaches 1 per μm at 3.97 eV, and at 4.95 eV all of them do, a spread of 0.98 eV. The first polarisation lies at 7° from a and the last at 27° from c, 35° apart. In between, the strongest absorption falls back to 1.2 per μm, at 4.44 eV.", "Up to 10 eV, the mean ε₂, smoothed by 0.1 eV, has peaks of 0.35 at 4.1 eV, 1.9 at 5.2 eV, 4.4 at 7.2 eV and 6.0 at 9.5 eV.", "Sunlight (AM1.5G) offers 1.3 mA/cm² above the band gap of 3.11 eV, of which a film 500 nm thick on a mirror, with no reflection at its front, absorbs 0.1. With only the radiative loss of a perfect absorber with that gap, a film's efficiency would be 0.4%. That is as uncertain as the absorption near the edge.", "The shift exceeds the gap that it corrects, so the strength of the absorption near the edge is uncertain. Where that absorption is strong, the index is uncertain too, even at long wavelengths. In a magnet one shift for all transitions is crude, and those within an ion's own shell, which colour many such crystals, are missing. With Pu, spin–orbit coupling could lower the edge by anything from almost nothing to about 1.2 eV, and no value from this spectrum is corrected for that. If p, d or f levels of Pu form a band edge, spin–orbit coupling mixes them, which can brighten a weak or forbidden transition, though not one that parity forbids, and can shrink the spread between polarisations. r²SCAN misplaces the f levels of Pu, so the transitions from or to them are unreliable.", "The remaining notes are on the crystal's structure and ground state.", "The crystal's relaxation began in space group I4/m with 10 atoms in the primitive cell, and didn't keep that symmetry.", "The ground state's moments on plutonium are the spins alone, without the orbital moments that spin–orbit coupling brings. The real moments on plutonium, and their order, may be quite different, or they may vanish."]}, "run_times": {"this_property": ["HSE06 single point with band energies, with its SCF unconverged (20 atoms, 24 k-points, bands at 5 k-points, spin-polarised): 2.8 min on 16 vCPUs (Intel Xeon).", "HSE06 single point with band energies, 2 runs (20 atoms, 24 k-points, bands at 5 k-points, spin-polarised): 16 to 26 min each on 16 vCPUs (Intel Xeon).", "PBEsol+U single point, 2 runs (20 atoms, 12 k-points, spin-polarised): 22 s to 3.5 min each on 4 vCPUs (Intel Xeon).", "PBEsol+U search for the lowest filling of the orbitals (20 atoms, 12 k-points, spin-polarised, light settings): 2.5 min on 4 vCPUs (Intel Xeon).", "r²SCAN single point with independent-particle optics, 2 runs (20 atoms, 108 k-points, spin-polarised): 3.2 min (1 k-point for the optics, 81 empty bands) and 45 min (121 empty bands, k·p interpolation between the k-points) on 16 vCPUs (Intel Xeon).", "Together these used 25 vCPU-hours."]}}